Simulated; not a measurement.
{"formula": "Ba2InGa3", "space_group": "Fmmm", "property": "Bader charges", "method": {"name": "r²SCAN, with Bader's analysis of the density", "program": "our DFT code", "known_error": "In our tests on over 100 crystals, our DFT code's and VASP's mean charges of an element differed by 0.01 e in the median, and by about 0.3 e at most, in perchlorates, where our DFT code's match a calculation with all the electrons."}, "notes": ["A Bader charge is not an oxidation state: in a salt it's usually smaller, and in an alloy it also counts how the atoms share the space.", "Our own script averages the atoms' charges, and gives any maximum of the density on a bond between two like atoms of a non-metal or metalloid to those atoms.", "Electrons between the atoms, as in an electride, count as an atom's unless the density has a maximum there."], "structure": {"cell": {"a": 9.078, "b": 10.37, "c": 15.694}, "sites": [["Ba", "8f", 0.25, 0.25, 0.25], ["Ba", "8h", 0, 0.2499, 0], ["In", "8i", 0, 0, 0.1666], ["Ga", "8i", 0, 0, 0.3394], ["Ga", "16n", 0.2412, 0, 0.4195]], "relaxed_in": "r²SCAN", "starting_structure": "a calculated one from the Alexandria database"}, "values": {"mean_charges_e": {"Ba": 1.25, "In": -0.61, "Ga": -0.63}, "mean_basin_volumes_Å3": {"Ba": 30.6, "In": 34.8, "Ga": 29.6}}, "ground_state": {"method": "r²SCAN", "program": "our DFT code", "energy_above_hull_meV_per_atom": 25, "magnetic_order": "none"}, "run_times": {"this_property": ["Our DFT code, r²SCAN single point with Bader charges (12 atoms, 245 k-points): 8 s on 16 vCPUs (AMD EPYC)."]}}